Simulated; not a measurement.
{"formula": "Rh2Sn", "space_group": "Pnma", "property": "vacancy", "of": {"defect": "Rh vacancy", "site": ["Rh", "4c", 0.1689, 0.25, 0.5694], "charge": 0}, "method": {"name": "r²SCAN supercell, relaxed in a fixed cell", "program": "dft", "known_error": "In 25 pure metals the vacancy's energy was 0.3 eV from the measured one on average and up to 1.1 eV off; no alloy or metallic compound was checked, and of magnetic compounds only two oxides, whose O vacancies were 0.3 and 0.9 eV too high."}, "notes": ["It is in a ferromagnetic supercell of 48 atoms that repeats every 9.8 Å.", "In the compound the chemical potential of Rh is at most its element's, and wherever it is lower, the vacancy costs less by as much.", "An element's sites are numbered in the order in which the structure lists them.", "The values leave out spin–orbit coupling."], "caution": "Some of these results are doubtful; see the notes after them.", "structure": {"cell": {"a": 5.544, "b": 4.235, "c": 8.04}, "sites": [["Rh", "4c", 0.0463, 0.25, 0.2245], ["Rh", "4c", 0.1689, 0.25, 0.5694], ["Sn", "4c", 0.1907, 0.25, 0.8988]], "relaxed_in": "r²SCAN", "starting_structure": "a measured one from the Crystallography Open Database"}, "values": {"formation_energy_with_its_atom_put_in_its_element_eV": 0.56, "the_same_with_no_atom_moved_eV": 0.93, "element_as": "fcc Rh (space group Fm-3m)", "change_of_net_moment_muB": null}, "ground_state": {"method": "r²SCAN", "program": "dft", "energy_above_hull_meV_per_atom": 0, "magnetic_order": "ferromagnetic", "kind_of_order_is_decided_in_this_method": false}, "notes_on_the_results": {"notes": ["Of the sites that DFT relaxed, the cheapest is Rh2.", "Relaxing moves the nearest atoms: 5 Sn by between 0.22 Å inwards and 0.06 Å outwards; 8 Rh by between 0.05 Å inwards and 0.09 Å outwards.", "It changes the crystal's net moment by −3.84 μB. The supercell loses most of its net moment, so a lone defect's effect on the moment may be very different.", "A learned potential (PET-OMat) gave DFT its first guesses, and found no other low minimum by pushing the atoms around this vacancy. Also relaxed: Rh1, 0.19 eV higher (its largest move is Sn's 0.14 Å).", "The remaining notes are on the crystal's structure and ground state.", "The magnetic order is undecided, since the lowest states are too close to rank with confidence. DFT often gives a metal weak moments that the real one lacks, so this one's may not be real."]}, "run_times": {"this_property": ["The learned potential PET-OMat, relaxations of a supercell with a vacancy (47 atoms, 2 defect positions): 18 s on 16 vCPUs (Intel Xeon).", "r²SCAN relaxation in a fixed cell, 5 runs (3×3×3 k-mesh, spin-polarised, 4 steps): from 1.8 min (48 atoms) to 2.8 min (47 atoms) on 16 vCPUs (AMD EPYC), summing to 12 min.", "r²SCAN single point, 4 runs: from 23 s (12 atoms, 864 k-points, spin-polarised) to 3.1 min (47 atoms, 6×6×6 k-mesh) on 16 vCPUs (AMD EPYC), summing to 4.6 min.", "r²SCAN single point (12 atoms, 108 k-points, spin-polarised): 20 s on 4 vCPUs (AMD EPYC).", "Together these used 4.6 vCPU-hours.", "Its runs, timed or not, include those on the perfect crystal, but not any shared ones behind its element's energy."]}}